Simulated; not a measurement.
{"formula": "Mo", "space_group": "Im-3m", "property": "relaxed structure and ground state", "method": {"name": "vdW-DF2", "program": "VASP 6.6.1", "in_general": "The crystal is relaxed with density functional theory in VASP, a plane-wave PAW code, using vdW-DF2, a nonlocal van der Waals functional, with spin. DFT starts from a learned potential's guess (PET-MAD or PET-OMat) where that lies near the starting structure, and from the starting structure too where the guess goes far. A few collinear magnetic orders are tried wherever a moment survives, and the relaxation keeps the starting symmetry unless such an order lowers it. All this is at 0 K, for perfectly ordered crystals, without zero-point energy, spin–orbit coupling or a Hubbard U. VASP gives the energies, forces and stresses, and our own optimiser moves the atoms and the cell, with the stress corrected for the finite cutoff."}, "values": {"volume_Å3_per_atom": 16.8, "density_g_per_cm3": 9.49, "formation_energy_eV_per_atom": 0.0, "band_gap_eV": 0.0, "magnetic_order": "none"}, "structure": {"cell": {"a": 3.227}, "sites": [["Mo", "2a", 0, 0, 0]], "relaxed_in": "vdW-DF2", "starting_structure": "a measured one from the Crystallography Open Database", "before_relaxation": {"space_group": "Im-3m", "cell": {"a": 3.146}, "sites": [["Mo", "2a", 0, 0, 0]]}}, "measured": ["Measured at an unlisted temperature: a = 3.146 Å (Bernuy-Lopez et al., Chemistry of Materials, 2007; COD 4001313). The relaxed volume is 7.9% larger."], "notes_on_the_results": {"notes": ["Relaxed Mo: space group Im-3m, 1 atom in the primitive cell, 16.80 Å³ per atom, 9.49 g/cm³", "Neighbours: Mo has 14 Mo (8 at 2.79 and 6 at 3.23 Å).", "Formation energy: 0.000 eV per atom, from bcc Mo (space group Im-3m).", "Magnetism: no moments. No lower state came from starting with parallel or opposed spins.", "Band gap (vdW-DF2): none, so it is a metal. The density of states at the Fermi level, averaged over about 0.1 eV, is 0.66 per eV per atom."]}, "run_times": {"this_calculation": ["VASP, vdW-DF2 single point, 5 runs (light settings): from 9 s (1 atom, 14×14×14 k-mesh) to 30 s (2 atoms, 1,372 k-points, spin-polarised) on 16 vCPUs, summing to 93 s.", "The learned potential PET-OMat, finite-difference Hessian to precondition DFT's relaxation, 2 runs (1 atom): 9 s each on 4 vCPUs (Intel Xeon).", "VASP, vdW-DF2 relaxation, 2 runs (1 atom, 3 steps): 34 s (19×19×19 k-mesh) and 35 s (14×14×14 k-mesh) on 16 vCPUs.", "VASP, vdW-DF2 single point with band energies (1 atom, 14×14×14 k-mesh, bands at 232 k-points): 17 s on 16 vCPUs (AMD EPYC).", "Together these used 49 vCPU-minutes."]}}